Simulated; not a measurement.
{"what": "Modifying a surface, as before an etch: OH replaced by Cl, on hydroxylated rutile SnO₂(110), with 4.7 terminal OH and 4.7 bridging OH per nm²", "coverage": "6 exchanges in the cell, which is 4.7 per nm², or 1 for each (1×1) cell of the unreconstructed face", "series": "The coverage changes, through 1, 3, 6, 9 and 12 in the cell.", "method": "Plane-wave PAW DFT in our DFT code, with a smooth cutoff centred on 570 eV, a Γ-centred 2×2 mesh, a dipole correction, and Gaussian smearing of 0.02 eV, extrapolated to zero. Slabs and gases were relaxed in r²SCAN+rVV10. RPBE, rev-vdW-DF2 and HSE06 are single points on the r²SCAN+rVV10 structures and lattice, and of those only rev-vdW-DF2 has dispersion. The cell keeps the untreated lattice, so a modified layer can be strained. Energies have no zero-point, thermal or spin–orbit terms, and none is a barrier. Each slab's energy had a search for lower electronic states, spin-polarised ones included (a lighter one in HSE06). Each gas is the lowest of a few shapes, in each functional's own lowest spin, which needn't be the measured ground state.", "starting_surface": "Sn₄₈H₂₄O₁₀₈, over 128.8 Å². The slab was cut from the bulk crystal, with 4 trilayers, of which the lowest 2 are held. Water was split on it, at places that were sought with the learned potential PET-MAD and ranked in r²SCAN+rVV10. Its back has the same ending, which is held too. Binding on this face changes with the number of layers. On the bare slab, split water is bound about 0.1 eV (6%) more weakly than with five or six.", "search": "Basin hopping with short anneals, on the learned potentials PET-MAD-XS and PET-MAD-S (1.6), which have no spin, tried 12,390 structures, with the added atoms on the surface, in its bonds and beneath it. The lowest structures from other starting surfaces and with other added elements were also tried here, first on a learned potential. The surface's own atoms could move, but none was added or lost beyond the exchange, which fixes only the net composition. A structure didn't count if a molecule had come off (but for a hydride that hydrogen bonds hold), if two like added atoms had bonded, if one lay among the held atoms, or if it stood over 6 Å above the starting top. DFT calculated 16 of them and relaxed 10, with PET-MAD-S choosing the optimiser's steps. The lowest in this cell needn't be the real surface's form, nor one that it can reach.", "known_errors": "This surface's values haven't been checked against measurements. On elemental metals, r²SCAN+rVV10 overbound 14 measured adatoms by a mean 12% of their bonds (0.41 eV), and RPBE erred by 5%. Against nine measured enthalpies of reactions among main-group gases, the bare electronic energies were off by a mean 2% (0.16 eV) in r²SCAN+rVV10, 8% in RPBE, 5% in rev-vdW-DF2 and 2% in HSE06. Against four of tungsten's fluorides, which also lack spin–orbit coupling, r²SCAN+rVV10 overbound by a mean 7% (0.9 eV). Removal energies haven't been checked against measurements, and aren't etch rates. They can jump by several eV between coverages, with how well the hole heals. Of about 1,600 whose remaining atoms another calculation also reached, a fifth were over 10% lower with the rest in its lowest known form. RPBE's removal energies can be far below the others'. In one test each on Si, TiN and HfO₂, relaxing the slabs in RPBE at its own volume raised them by 1, 5 and 19% (up to 0.65 eV), which closed under a fifth of that difference. A second search, twice as hard and from another seed, ended over 0.05 eV a cell above or below the first in 3 of 78 plain overlayers, and in 33 of 76 rebuilt layers. Those 33 differed by a median 3% of the mean reaction energy (0.04 eV), and four by over 10%. On the same structures and one k-point, VASP differed from our DFT code by a mean 0.7% in both 173 reaction energies (0.01 eV) and 100 removal energies (0.03 eV).", "lowest_structure_in_r²SCAN+rVV10": "The added atoms lie on the surface, and break none of its back bonds.", "reaction_energies_eV (negative is downhill)": [{"reaction": "OH(surface) + HCl(g) → Cl(surface) + H₂O(g)", "mean_from_the_starting_surface": {"r²SCAN+rVV10": -0.28, "RPBE": -0.19, "rev-vdW-DF2": -0.25, "HSE06": -0.29}, "methods_on_its_sign": "they agree", "mean_from_3_to_6_in_the_cell": {"r²SCAN+rVV10": -0.22, "RPBE": -0.12, "rev-vdW-DF2": -0.19, "HSE06": -0.23}}, {"reaction": "OH(surface) + 1/2 Cl₂(g) → Cl(surface) + 1/2 O₂(g) + 1/2 H₂(g)", "mean_from_the_starting_surface": {"r²SCAN+rVV10": 1.24, "RPBE": 1.26, "rev-vdW-DF2": 1.31, "HSE06": 1.35}, "methods_on_its_sign": "they agree"}], "taking_off_an_atom": {"about": "The energy to take one atom of the surface into the gas, alone or with ligands from within 5 Å. PET-MAD-S ranked up to 12 unlike atoms that have enough within that reach, mostly with only their own and the nearest others, and DFT relaxed what the easiest of those left behind. That had no further search, so each value is an upper bound on its reaction's energy in this cell. A lone atom was taken from a modified site. Bonds and moves are net changes, since a like atom can drop into the hole. Only these products were tried.", "from_this_surface": [{"leaves_as": "SnCl₄(g)", "its_unpaired_electrons_in_r²SCAN+rVV10": 0, "energy_eV": {"r²SCAN+rVV10": 7.19, "RPBE": 2.8, "rev-vdW-DF2": 5.86, "HSE06": 5.45}, "methods_on_the_sign": "they agree", "bonds_cut": {"Sn–O": 6, "Sn–Cl": 4}, "its_ligands": "It had none of its 4 ligands, and took 4 from other atoms.", "atoms_tried": 2, "largest_move_of_the_rest_Å": 0.84}]}, "the_modified_layer": {"about": "All in r²SCAN+rVV10, as means over each group. For the surface's own atoms, two numbers are the values before and after the modification. Bonds are judged by distance. A back bond joins two of the starting surface's atoms, other than H and terminal groups, and counts as broken once it's 25% longer or another atom has gone into it. ICOHP (more negative for a stronger covalent bond, and not a bond energy) and the bond order ICOBI come from our DFT code's own, still provisional projection, and compare only between bonds of the same elements. Bader's charges are left out where their basins are in doubt. Löwdin's depend on the projection, and show only trends.", "added_atoms": [{"atoms": "6 Cl, bonded to 1 Sn", "height_over_those_Å": 2.36, "Bader_charge_e": -0.59, "Löwdin_charge_e": -0.33, "Cl–Sn": {"length_Å": 2.384, "ICOHP_eV": -5.15, "ICOBI": 0.68}}], "lowest_and_highest_added_atom_over_the_starting_top_Å": [-0.01, -0.0], "mean_distance_to_the_nearest_like_added_atom_Å": {"Cl": 3.25}, "the_surface's_atoms": [{"atoms": "6 Sn, bonded to 1 Cl of the added atoms", "rise_Å": 0.03, "Bader_charge_e": [2.6, 2.53], "change_of_Löwdin_charge_e": -0.11, "back_bonds_an_atom": {"before": 5.0, "kept": 5.0}, "kept_back_bonds": {"to": "O", "length_Å": [2.078, 2.076], "ICOHP_eV": [-4.54, -4.47], "ICOBI": [0.476, 0.471]}}], "broken_back_bonds_in_the_cell": 0}, "levels_eV": {"about": "The edges are the highest filled and lowest empty levels on the mesh, from the vacuum over the top face. The whole slab's are often states of its untreated back, so the upper half's take only levels with a third or more of their weight above about the starting slab's middle, and can jump by 1 eV or more as a level crosses that share. They are a thin slab's, which may be surface states, and aren't the bulk's ionisation energy or electron affinity.", "edges": {"r²SCAN+rVV10": {"before": {"whole_slab": [-7.49, -5.21], "upper_half": [-7.49, -5.21]}, "after": {"whole_slab": [-7.04, -6.01], "upper_half": [-7.04, -6.01]}}, "HSE06": {"before": {"whole_slab": [-8.39, -5.0], "upper_half": [-8.39, -5.0]}, "after": {"whole_slab": [-7.67, -5.8], "upper_half": [-7.67, -5.8]}}}, "rise_of_the_vacuum_level_over_the_held_atoms'_potential": {"r²SCAN+rVV10": 0.83, "RPBE": 0.82, "rev-vdW-DF2": 0.76, "HSE06": 0.81}}, "other_structures": {"others_that_r²SCAN+rVV10_relaxed_to_within_0.01_to_0.2_eV_a_cell": 2}, "structure": {"about": "Relaxed in r²SCAN+rVV10, in Cartesian Å, and without its 126 deepest atoms.", "cell": [[11.709, 0.0, 0.0], [4.018, 10.997, 0.0], [0.0, 0.0, 34.0]], "added": ["Cl 3.52 6.13 16.90", "Cl 7.37 0.63 16.90", "Cl 12.21 4.90 16.89", "Cl 9.55 3.04 16.89", "Cl 5.71 8.54 16.89", "Cl 8.37 10.40 16.89"], "others": ["H 12.64 9.83 16.38", "H 4.77 4.34 16.38", "H 3.10 1.17 16.37", "H 8.32 4.82 16.37", "H 10.96 6.67 16.37", "H 4.48 10.32 16.37", "O 10.50 7.32 15.79", "O 4.03 10.98 15.79", "O 7.87 5.48 15.79", "O 2.64 1.82 15.79", "O 13.09 9.19 15.79", "O 5.22 3.69 15.79", "O 7.99 8.10 14.54", "O 11.84 2.60 14.54", "Sn 7.17 0.91 14.54", "Sn 3.33 6.40 14.54", "Sn 8.54 10.11 14.54", "Sn 9.77 2.78 14.54", "Sn 12.39 4.61 14.54", "Sn 5.92 8.28 14.54", "O 9.25 0.78 14.45", "O 5.41 6.28 14.45", "O 10.59 9.91 14.45", "O 2.73 4.41 14.45", "Sn 9.16 6.44 14.43", "Sn 1.30 0.94 14.43", "O 7.68 2.91 14.42", "O 5.12 1.11 14.42", "O 3.84 8.40 14.42", "O 12.98 6.61 14.42", "Sn 14.41 10.09 14.42", "Sn 11.79 8.26 14.42", "Sn 6.54 4.59 14.42", "Sn 3.92 2.76 14.42", "O 10.33 4.77 14.36", "O 6.48 10.27 14.36", "O 7.84 5.54 13.15", "O 10.45 7.37 13.15", "O 2.59 1.87 13.15", "O 11.68 0.05 13.15", "O 13.08 9.20 13.15", "O 5.22 3.70 13.15"]}, "run_times": ["r²SCAN+rVV10 relaxation of the starting surface in our DFT code, with other functionals' single points (180 atoms): 3,320 s on 16 vCPUs (Intel Xeon).", "r²SCAN+rVV10 relaxations of a gas in our DFT code, with other functionals' single points, 6 runs (2 to 5 atoms): 29 to 800 s each on 8 vCPUs (AMD EPYC).", "r²SCAN+rVV10 relaxations with the treatment undone, in our DFT code (180 atoms): 769 s on 16 vCPUs (Intel Xeon).", "HSE06 single points in our DFT code, from r²SCAN+rVV10's states, 2 runs (174 to 180 atoms): 2,795 to 4,667 s each on 32 vCPUs (AMD EPYC 9755, Intel Xeon).", "basin hopping on the learned potentials PET-MAD-XS and PET-MAD-S (1.6), 2 runs (174 atoms): 5,231 to 5,991 s each on 16 vCPUs (AMD EPYC).", "r²SCAN+rVV10 relaxations of a coverage's candidates in our DFT code, with other functionals' single points (174 atoms): 5,327 s on 16 vCPUs (Intel Xeon).", "relaxations with a learned potential, and not DFT (174 atoms): 2 s on one shared H100.", "r²SCAN+rVV10 relaxations of the surfaces that products leave behind, in our DFT code, with other functionals' single points (169 atoms): 2,274 s on 16 vCPUs (Intel Xeon)."]}